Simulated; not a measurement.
{"formula": "Zr2CuB2", "space_group": "Cmmm", "property": "Bader charges", "method": {"name": "r²SCAN, with Bader's analysis of the density", "program": "our DFT code", "known_error": "In our tests on over 100 crystals, our DFT code's and VASP's mean charges of an element differed by 0.01 e in the median, and by about 0.3 e at most, in perchlorates, where our DFT code's match a calculation with all the electrons."}, "notes": ["A Bader charge is not an oxidation state: in a salt it's usually smaller, and in an alloy it also counts how the atoms share the space.", "Our own script averages the atoms' charges, and gives any maximum of the density on a bond between two like atoms of a non-metal or metalloid to those atoms.", "Electrons between the atoms, as in an electride, count as an atom's unless the density has a maximum there."], "structure": {"cell": {"a": 3.161, "b": 11.89, "c": 3.513}, "sites": [["Zr", "4i", 0, 0.136, 0], ["Cu", "2c", 0.5, 0, 0.5], ["B", "4j", 0, 0.2844, 0.5]], "relaxed_in": "r²SCAN", "starting_structure": "a calculated one from the Open Quantum Materials Database"}, "values": {"mean_charges_e": {"Zr": 1.57, "Cu": -0.98, "B": -1.08}, "mean_basin_volumes_Å3": {"Zr": 13.3, "Cu": 17.8, "B": 10.8}}, "ground_state": {"method": "r²SCAN", "program": "our DFT code", "energy_above_hull_meV_per_atom": 54, "magnetic_order": "none"}, "run_times": {"this_property": ["Our DFT code, r²SCAN single point with Bader charges (5 atoms, 1,512 k-points): 16 s on 4 vCPUs (Intel Xeon)."]}}